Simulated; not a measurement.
{"formula": "Mg4Pd15Sn", "space_group": "P4/mmm", "property": "Bader charges", "method": {"name": "r²SCAN, with Bader's analysis of the density", "program": "our DFT code", "known_error": "In our tests on over 100 crystals, our DFT code's and VASP's mean charges of an element differed by 0.01 e in the median, and by about 0.3 e at most, in perchlorates, where our DFT code's match a calculation with all the electrons."}, "notes": ["Sites are numbered by element in the order of the structure's list, and are given only where an element's atoms differ by 0.05 e or more.", "A Bader charge is not an oxidation state: in a salt it's usually smaller, and in an alloy it also counts how the atoms share the space.", "Our own script averages the atoms' charges, and gives any maximum of the density on a bond between two like atoms of a non-metal or metalloid to those atoms.", "Electrons between the atoms, as in an electride, count as an atom's unless the density has a maximum there.", "The values leave out spin–orbit coupling."], "structure": {"cell": {"a": 3.954, "c": 19.66}, "sites": [["Mg", "2g", 0, 0, 0.2021], ["Mg", "2g", 0, 0, 0.4004], ["Pd", "1c", 0.5, 0.5, 0], ["Pd", "2e", 0, 0.5, 0.5], ["Pd", "2h", 0.5, 0.5, 0.2028], ["Pd", "2h", 0.5, 0.5, 0.4012], ["Pd", "4i", 0, 0.5, 0.1022], ["Pd", "4i", 0, 0.5, 0.3018], ["Sn", "1a", 0, 0, 0]], "relaxed_in": "r²SCAN", "starting_structure": "a calculated one from the Alexandria database"}, "values": {"mean_charges_e": {"Mg": 1.62, "Pd": -0.49, "Sn": 0.9}, "charges_of_unlike_sites_e": {"Pd1": -0.3, "Pd2": -0.54, "Pd3": -0.54, "Pd4": -0.52, "Pd5": -0.42, "Pd6": -0.55}, "mean_basin_volumes_Å3": {"Mg": 5.4, "Pd": 18.0, "Sn": 15.2}}, "ground_state": {"method": "r²SCAN", "program": "our DFT code", "energy_above_hull_meV_per_atom": 12, "magnetic_order": "none"}, "run_times": {"this_property": ["Our DFT code, r²SCAN single point with Bader charges (20 atoms, 864 k-points): 47 s on 16 vCPUs (Intel Xeon)."]}}